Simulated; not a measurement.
{"material": "amorphous Ge₂₈As₂₇Te₂₆S₁₉", "family": "infrared chalcogenide glasses", "design": {"base": "Ge", "second": "As", "second_percent": 27, "third": "S", "third_percent": 19, "fourth": "Te", "fourth_percent": 26}, "nominal_atomic_percent": {"As": 27.0, "Ge": 28.0, "S": 19.0, "Te": 26.0}, "method": "One cell of this glass, which learned potentials quenched from the melt and DFT then relaxed. One cell's values scatter about the glass's. The melts were cooled under a load, which was chosen to bring six trial glasses near their measured densities. So fast a quench leaves more disorder than a real glass has, and the composition may really crystallise or unmix. VASP then calculated the cells in r²SCAN+rVV10 at one k-point, without spin. A cell counts as relaxed if no force is over 0.15 eV/Å. A learned potential proposes how the ions follow a strain or a field, and directions in which it slides are pinned. That can leave one cell's modulus a fifth too high. The moduli are Voigt's averages, an upper bound. Neighbours are counted within 0.4 Å of the sum of their covalent radii but not across four-membered rings, and their means are over the atoms. The mean bond length averages each kind of bond's median. The formation energy is from the elements' crystals and molecules, whose runs had their own cutoff and k-meshes, with no correction. The electrons' responses are plain r²SCAN's. The spectrum is of independent electrons on a finer mesh, with the empty bands raised by HSE06's shift. Tauc's line is fitted where α is 100,000 to 400,000 per cm. The index is at 1550 nm, from that spectrum alone. The index leaves out the defects' absorption, below the Tauc gap or under 0.25 eV in r²SCAN. A nearly gapless cell's index can be a fifth from the others'.", "check_against_measurements": {"summary": "Against measurements on chalcogenide films and glasses, this method's mean error, and its root-mean-square error in a change, were: density 3% low and 4% (32 cases, and 1 with no value); Young's modulus 14% low and 20% (32 cases); index 7% high and 11% (18 cases); dielectric constant κ 4% high and 24% (8 cases, and 2 with no value); Tauc gap 22% low and 29% (27 cases). Over amorphous materials of all sorts, they were 1% high and 2% for 50 bond lengths, and 1% high and 13% for 53 coordination numbers. Between like materials the Tauc gap did no better than predicting no change. There were too few cases to judge dielectric constant κ. No formation energy or thermal conductivity was compared.", "properties": {"density": {"bar": "met", "least_change_taken_as_resolved": "10%"}, "Young's modulus": {"bar": "missed, with an error in a change of 20%, against a bar of 13% and 44% for predicting no change", "least_change_taken_as_resolved": "22%"}, "refractive index": {"bar": "missed, with an error in a change of 11%, against a bar of 3.5% and 22% for predicting no change", "least_change_taken_as_resolved": "13%"}, "mean bond length": {"bar": "missed, with an error in a change of 2.7% among films, against a bar of 2% and 22% for predicting no change", "least_change_taken_as_resolved": "4%"}, "mean coordination number": {"bar": "missed, with an error in a change of 13% (15% among films), against a bar of 10% and 69% for predicting no change", "least_change_taken_as_resolved": "17%"}}, "failed": {"Tauc gap, between like materials": "an error in a change of 29%, against a bar of 9% and 24% for predicting no change"}}, "atoms_in_the_cell": {"As": 26, "Ge": 27, "S": 18, "Te": 25}, "density_g_per_cm3": 4.652, "youngs_modulus_gpa": 27.165, "mean_coordination": 2.854, "mean_bond_length_angstrom": 2.499, "formation_energy_ev_per_atom": -0.002, "bulk_modulus_gpa": 18.502, "shear_modulus_gpa": 10.82, "failures": [], "structure_from_the_learned_potential": {"cubic_cell_side_angstrom": 13.969, "positions_angstrom": {"As": [[11.041, 13.614, 4.699], [7.049, 10.143, 13.71], [4.314, 1.549, 10.132], [6.195, 8.757, 8.335], [5.355, 3.765, 13.183], [2.76, 2.722, 8.443], [10.116, 4.95, 0.079], [12.315, 9.404, 1.582], [13.223, 10.951, 6.836], [12.191, 0.91, 2.925], [3.23, 12.908, 1.018], [6.174, 3.117, 10.88], [4.346, 10.13, 9.384], [5.993, 4.987, 7.499], [10.98, 11.059, 7.846], [4.751, 7.068, 7.098], [8.724, 8.568, 0.759], [3.365, 1.174, 0.1], [8.728, 0.595, 10.317], [3.848, 5.648, 3.39], [9.152, 12.174, 10.907], [1.063, 5.294, 11.109], [6.935, 0.032, 13.669], [4.366, 3.231, 6.638], [11.029, 3.097, 2.315], [2.695, 4.984, 9.302]], "Ge": [[12.138, 0.056, 9.718], [11.42, 12.708, 11.777], [4.763, 7.651, 4.705], [2.195, 7.501, 11.872], [12.182, 5.607, 5.461], [11.233, 3.506, 10.686], [1.072, 0.779, 13.088], [12.565, 11.632, 4.54], [5.615, 12.86, 1.444], [11.837, 9.872, 9.866], [10.211, 7.564, 9.012], [7.31, 4.707, 2.452], [6.076, 6.074, 12.862], [4.33, 10.935, 7.065], [8.029, 1.013, 2.879], [5.101, 4.997, 9.791], [10.185, 3.882, 8.339], [0.37, 3.198, 0.044], [7.168, 7.19, 2.11], [1.632, 9.51, 0.422], [3.434, 12.279, 12.654], [13.877, 7.659, 2.696], [12.798, 4.274, 3.497], [0.15, 11.233, 1.402], [2.177, 6.828, 7.496], [9.209, 3.791, 3.842], [8.468, 12.129, 13.274]], "S": [[5.347, 6.934, 10.915], [0.232, 5.435, 2.162], [5.639, 4.369, 3.923], [13.783, 13.152, 0.292], [2.074, 4.223, 12.8], [9.891, 9.043, 10.665], [2.055, 8.312, 2.302], [6.905, 8.106, 4.149], [12.803, 10.91, 11.525], [6.394, 10.766, 1.798], [6.53, 10.484, 6.912], [10.245, 0.714, 8.658], [0.603, 11.798, 3.538], [11.383, 9.964, 3.515], [0.344, 8.211, 13.1], [9.048, 5.776, 9.367], [7.121, 3.352, 0.643], [8.47, 2.016, 4.953]], "Te": [[5.625, 0.182, 3.627], [9.584, 5.719, 5.577], [10.676, 12.684, 0.579], [10.623, 6.431, 2.102], [4.841, 7.173, 0.88], [9.18, 12.511, 3.242], [5.705, 12.957, 11.603], [2.437, 4.658, 5.491], [13.596, 7.762, 5.309], [12.832, 4.358, 7.618], [12.84, 7.552, 9.11], [13.865, 2.109, 4.544], [1.737, 13.251, 10.987], [2.333, 2.622, 1.953], [9.769, 2.031, 12.276], [3.651, 13.447, 6.819], [2.017, 8.975, 9.513], [9.778, 8.961, 6.835], [3.792, 9.76, 12.953], [12.07, 5.402, 12.344], [13.505, 2.187, 10.368], [3.205, 9.771, 5.013], [8.587, 6.882, 12.696], [5.805, 0.527, 8.174], [13.708, 13.408, 7.666]]}}, "structure_relaxed_by_dft": {"cubic_cell_side_angstrom": 13.994, "positions_angstrom": {"As": [[10.998, 13.539, 4.855], [6.97, 10.08, 13.748], [4.422, 1.592, 10.165], [6.192, 8.87, 8.383], [5.405, 3.797, 13.251], [2.819, 2.768, 8.52], [10.191, 4.897, 0.302], [11.872, 10.354, 1.122], [13.325, 10.844, 6.787], [12.218, 0.767, 3.057], [3.146, 13.144, 0.705], [6.25, 3.184, 10.933], [4.303, 10.237, 9.347], [5.998, 5.109, 7.573], [11.076, 11.072, 7.847], [4.696, 7.157, 7.158], [8.722, 8.565, 0.887], [3.23, 1.384, 13.682], [8.827, 0.595, 10.469], [3.801, 5.618, 3.435], [9.224, 12.155, 10.842], [0.975, 5.238, 11.192], [6.942, 13.978, 13.379], [4.416, 3.322, 6.69], [11.061, 2.935, 2.369], [2.714, 5.013, 9.435]], "Ge": [[12.264, 13.924, 9.722], [11.463, 12.676, 11.834], [4.695, 7.663, 4.75], [2.131, 7.405, 11.989], [12.249, 5.506, 5.504], [11.375, 3.421, 10.905], [0.997, 0.68, 12.604], [12.583, 11.631, 4.518], [5.539, 13.045, 1.198], [11.892, 9.862, 9.951], [10.264, 7.564, 9.108], [7.341, 4.716, 2.492], [6.092, 6.135, 12.937], [4.324, 11.006, 6.998], [8.135, 0.969, 2.828], [5.139, 5.09, 9.874], [10.278, 3.854, 8.462], [0.461, 3.488, 0.408], [7.105, 7.184, 2.186], [1.484, 9.54, 0.418], [3.429, 12.208, 12.497], [13.604, 7.526, 2.32], [12.848, 4.072, 3.58], [0.107, 11.548, 1.196], [2.121, 6.813, 7.588], [9.222, 3.699, 3.884], [8.424, 12.033, 13.181]], "S": [[5.429, 7.038, 10.978], [0.357, 5.169, 2.269], [5.597, 4.343, 3.934], [13.703, 13.556, 0.168], [2.086, 4.437, 12.992], [9.924, 9.062, 10.756], [1.87, 8.456, 2.331], [6.839, 8.161, 4.193], [12.855, 10.886, 11.655], [6.312, 10.966, 1.716], [6.553, 10.545, 6.928], [10.345, 0.762, 8.8], [0.501, 12.077, 3.369], [11.559, 9.98, 3.282], [0.233, 8.142, 13.143], [9.146, 5.744, 9.506], [7.211, 3.377, 0.629], [8.453, 1.914, 4.96]], "Te": [[5.613, 0.331, 3.387], [9.63, 5.542, 5.723], [10.585, 12.76, 0.617], [10.643, 6.436, 2.254], [4.78, 7.16, 0.934], [9.122, 12.442, 3.388], [5.745, 12.694, 11.428], [2.416, 4.62, 5.559], [13.636, 7.614, 5.111], [12.909, 4.402, 7.791], [12.883, 7.546, 9.221], [13.92, 1.946, 4.651], [1.79, 13.03, 10.701], [2.556, 2.511, 1.879], [9.982, 1.878, 12.508], [3.811, 13.563, 6.718], [2.062, 8.955, 9.549], [9.796, 8.956, 6.92], [3.723, 9.758, 13.076], [12.225, 5.286, 12.607], [13.711, 2.086, 10.53], [3.141, 9.812, 4.963], [8.645, 6.887, 12.878], [5.906, 0.643, 8.164], [13.774, 13.355, 7.558]]}}, "run_times": ["melt and quench on a learned NEP in LAMMPS, and an anneal on PET-MAD-S 1.6, 6 runs (96 to 104 atoms): 1,545 to 1,751 s each on 4 vCPUs (AMD EPYC).", "r²SCAN+rVV10 relaxation in VASP, 6 runs (96 to 104 atoms): 631 to 1,416 s each on 16 vCPUs (AMD EPYC).", "r²SCAN response to a field in VASP, 4 runs (96 to 104 atoms): 2,117 to 4,062 s each on 16 vCPUs (AMD EPYC).", "r²SCAN+rVV10 force constants in VASP, 3 runs (96 to 104 atoms): 478 to 1,087 s each on 16 vCPUs (AMD EPYC, Intel Xeon).", "r²SCAN+rVV10 elastic constants in VASP, 6 runs (96 to 104 atoms): 954 to 1,570 s each on 16 vCPUs (AMD EPYC, Intel Xeon).", "HSE06 levels in VASP, 4 runs (96 to 104 atoms): 180 to 207 s each on 16 vCPUs (AMD EPYC).", "r²SCAN optical spectrum in VASP, 4 runs (96 to 104 atoms): 311 to 673 s each on 16 vCPUs (AMD EPYC, Intel Xeon)."]}